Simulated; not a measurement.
{"formula": "Cs3B3Se10", "space_group": "P-1", "property": "relaxed structure and formation energy", "method": {"name": "r²SCAN+rVV10", "program": "dft", "known_error": "On compounds with a large volume per atom in our tests, it missed measured formation enthalpies by 0.06 eV per atom and volumes by 1.7% on average. Its competing phases and elements may have used any of our builds. Put on one zero, their energies agreed within 0.13 meV per atom in nine of ten, but about one magnetic run in fifty ended in another state."}, "notes": ["A learned potential took the relaxation's first steps, and DFT finished it. No distortion of lower symmetry was looked for, except any that an order of spins or orbitals brings, so the crystal may be unstable against one.", "The hull is built from a list of measured and predicted phases of these elements, in the same method. Most of those were relaxed by a learned potential and then loosely by DFT, which in a few left the potential's cell as it was.", "A label such as Cs1 counts that element's sites, in the structure's order.", "The formation energy is relative to bcc Cs, α-rhombohedral B and trigonal Se.", "Our list of phases has no other structure of this formula, so none was compared.", "The gap in r²SCAN+rVV10 is typically 20 to 30% too narrow, by our tests."], "values": {"formation_energy_eV_per_atom": -0.667, "energy_above_hull_meV_per_atom": 0, "cohesive_energy_eV_per_atom": 3.68, "band_gap_eV": 2.04, "gap_is_direct": false, "least_direct_gap_eV": 2.17, "density_g_per_cm3": 4.45, "volume_Å3_per_atom": 28.5, "magnetic_order": "none", "dimensions_of_bonding": 3, "is_polar": false, "nearest_neighbours_Å": {"B–Se": 2.04, "Cs–Se": 3.58}, "neighbours": {"Cs1": "12 Se at 3.64 to 4.17 Å", "Cs2": "11 Se at 3.61 to 4.28 Å [2 more Se at 4.86 to 4.94 Å]", "Cs3": "11 Se at 3.58 to 4.16 Å and 1 Cs at 4.17 Å [1 more Se at 4.68 Å]", "B1, B2 and B3": "4 Se at 2.04 to 2.10 Å", "Se1": "2 B at 2.06 and 2.10 Å (99° apart) and 4 Cs at 3.67 to 4.16 Å", "Se2, Se9 and Se10": "1 B at 2.05 to 2.07 Å, 1 Se at 2.37 to 2.40 Å (B–Se–Se 93 to 101°) and 4 Cs at 3.70 to 4.21 Å", "Se3, Se5, Se7 and Se8": "1 B at 2.04 to 2.05 Å, 1 Se at 2.36 to 2.40 Å (B–Se–Se 96 to 109°) and 3 Cs at 3.58 to 4.17 Å", "Se4": "2 B at 2.05 and 2.07 Å (102° apart) and 3 Cs (1 at 3.68, 1 at 3.69 and 1 at 3.84 Å)", "Se6": "1 B at 2.04 Å, 1 Se at 2.36 Å (B–Se–Se 93°) and 3 Cs (1 at 3.68, 1 at 3.70 and 1 at 4.28 Å)"}, "shortest_distances_of_other_pairs_Å": {"Cs–B": 4.01}, "lowest_mixture_of_other_formulas": [{"formula": "CsBSe3", "space_group": "P2_1/c", "share_of_atoms": 0.938, "formation_energy_eV_per_atom": -0.706, "structure_is_from": "the Materials Project"}, {"formula": "Se", "share_of_atoms": 0.062}], "energy_above_that_mixture_meV_per_atom": -5}, "measured": ["Measured at an unlisted temperature: a = 7.583 Å, b = 8.464 Å, c = 15.141 Å, α = 74.72°, β = 84.49° and γ = 78.81° (Lindemann et al., Zeitschrift für anorganische und allgemeine Chemie, 2001; COD 1510904). The relaxed volume is 0.7% smaller. In the measured cell, the relaxed fractional coordinates put every atom within 0.05 Å of its measured place.", "Measured: volume 28.71 Å³/atom (diffraction)."], "structure": {"cell": {"a": 7.555, "b": 8.414, "c": 15.124, "alpha": 75.14, "beta": 84.75, "gamma": 79.28}, "sites": [["Cs", "2i", 0.0442, 0.3401, 0.2167], ["Cs", "2i", 0.249, 0.8307, 0.1435], ["Cs", "2i", 0.3354, 0.8207, 0.515], ["B", "2i", 0.0945, 0.3051, 0.5911], ["B", "2i", 0.2677, 0.0455, 0.7646], ["B", "2i", 0.3886, 0.6973, 0.9071], ["Se", "2i", 0.0712, 0.0705, 0.67], ["Se", "2i", 0.1442, 0.2838, 0.4589], ["Se", "2i", 0.1539, 0.5686, 0.3796], ["Se", "2i", 0.202, 0.915, 0.894], ["Se", "2i", 0.2298, 0.535, 0.983], ["Se", "2i", 0.2846, 0.2745, 0.7817], ["Se", "2i", 0.3088, 0.3932, 0.6229], ["Se", "2i", 0.407, 0.2638, 0.0257], ["Se", "2i", 0.4613, 0.658, 0.7787], ["Se", "2i", 0.4856, 0.0649, 0.2817]], "relaxed_in": "r²SCAN+rVV10", "before_relaxation": {"source": "a measured one from the Crystallography Open Database", "space_group": "P-1", "cell": {"a": 7.583, "b": 8.464, "c": 15.141, "alpha": 74.72, "beta": 84.49, "gamma": 78.81}, "sites": [["Cs", "2i", 0.0415, 0.3424, 0.2166], ["Cs", "2i", 0.2495, 0.835, 0.1429], ["Cs", "2i", 0.3359, 0.8189, 0.5147], ["B", "2i", 0.0914, 0.3061, 0.5917], ["B", "2i", 0.2703, 0.0422, 0.7633], ["B", "2i", 0.3889, 0.6954, 0.9075], ["Se", "2i", 0.073, 0.0706, 0.6702], ["Se", "2i", 0.1421, 0.2859, 0.4595], ["Se", "2i", 0.1544, 0.5662, 0.3802], ["Se", "2i", 0.2016, 0.9126, 0.8928], ["Se", "2i", 0.2313, 0.5331, 0.9834], ["Se", "2i", 0.2869, 0.2706, 0.7806], ["Se", "2i", 0.3062, 0.3929, 0.623], ["Se", "2i", 0.4102, 0.2662, 0.0252], ["Se", "2i", 0.4638, 0.6559, 0.7799], ["Se", "2i", 0.485, 0.0692, 0.2815]]}}, "notes_on_the_results": {"notes": ["Through their 4 Se, B1 and B3 each share a corner with 1 B (B–Se–B 99 to 102°). Through its 4 Se, B2 shares corners with 2 B (B–Se–B 99 to 102°). That count leaves out Cs.", "The relaxed crystal is itself among the listed phases, one from the Materials Project, and the Materials Project or the COD lists a sample in its space group.", "No moments survive from a start with parallel spins.", "The band gap is indirect, from Γ to a point near k = (0.08, 0.46, 0.68). The least direct gap lies at Γ. Here k is in the reciprocal axes of the conventional cell."]}, "run_times": {"relaxation_and_ground_state": ["The learned potential PET-MAD, first guess at the structure, which DFT may not use (32 atoms): 14 s on 4 vCPUs (AMD EPYC).", "r²SCAN+rVV10 single point, 2 runs (32 atoms): 53 s (12 k-points, spin-polarised) and 77 s (48 k-points) on 4 vCPUs (AMD EPYC 9R45).", "r²SCAN+rVV10 relaxation (32 atoms, 12 k-points, 7 steps): 57 s on 4 vCPUs (Intel Xeon 6975P-C).", "r²SCAN+rVV10 single point with band energies (32 atoms, 18 k-points, bands at 65 k-points): 69 s on 16 vCPUs (AMD EPYC).", "r²SCAN+rVV10 single point with band energies (32 atoms, 18 k-points, bands at 31 k-points): 60 s on 4 vCPUs (AMD EPYC 9R45).", "r²SCAN+rVV10 single point with band energies (32 atoms, 18 k-points, bands at 30 k-points): 3 s on one H100 GPU.", "Together these used 36 vCPU-minutes and 3 s of an H100."]}}